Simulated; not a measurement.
{"formula": "Y2SiO4S", "space_group": "Pbcm", "property": "surface energy and band edges", "of": {"face": "(0 1 1)", "termination": "O, with S at 0.23 Å beneath it as cut"}, "method": {"name": "r²SCAN on a slab, with HSE06 for the band edges that are marked so", "program": "dft", "known_error": "In our tests on ten faces, ionisation energies were on average 0.4 eV off in HSE06 and 0.8 in r²SCAN, and up to 1.1 and 1.7 too low (MgO), and seven faces' affinities 0.3 and 0.4 eV off on average, and up to 0.9 and 1.2; the surface energy is untested."}, "notes": ["The band edges are the crystal's own, and leave out the face's states in the gap.", "The cut breaks 13.0 Y–O (2.31 to 2.50 Å) and 5.2 Y–S (2.80 to 2.87 Å) bonds per nm², for the two new faces together.", "The slab is bare and stoichiometric. A learned potential (PET-OMat) chose its cut and starting positions, from which r²SCAN relaxed it, with its middle held. A reconstruction may have been missed.", "The remaining notes are on the crystal's structure and ground state.", "The gap in r²SCAN is typically 20 to 30% too narrow, by our tests."], "values": {"surface_energy_J_per_m2": 1.15, "ionisation_energy_eV": 4.86, "electron_affinity_eV": 1.84, "ionisation_energy_hse06_eV": 5.22, "electron_affinity_hse06_eV": 1.53, "gap_at_face_eV": 2.64, "empty_surface_states_below_conduction_bottom_eV": 0.38, "tensile_surface_stress_averaged_over_directions_N_per_m": 2.3, "outer_atoms_move_out_from_slab_middle_A": {"O": 0.02}}, "structure": {"cell": {"a": 6.061, "b": 6.916, "c": 10.669}, "sites": [["Y", "4c", 0.1141, 0.25, 0], ["Y", "4d", 0.348, 0.529, 0.25], ["Si", "4c", 0.6192, 0.25, 0], ["O", "8e", 0.2184, 0.5679, 0.0289], ["O", "8e", 0.4575, 0.2383, 0.6218], ["S", "4d", 0.0353, 0.8278, 0.25]], "relaxed_in": "r²SCAN", "starting_structure": "a guess, made by putting other elements into another crystal's structure, and relaxing or resizing it with learned potentials", "slab": {"atoms": 96, "thickness_A": 17.4, "surface_cell": {"a": 6.06, "b": 12.71, "gamma": 90.0}}}, "ground_state": {"method": "r²SCAN", "program": "dft", "energy_above_hull_meV_per_atom": 0, "magnetic_order": "none"}, "run_times": {"this_property": ["The learned potential PET-OMat, first guess at the structure, which DFT may not use (32 atoms): 12 s on 4 vCPUs (AMD EPYC).", "The learned potential PET-OMat, screening and relaxations of candidate slabs, 3 runs (at most 128 atoms): from 5.5 min (1 face) to 12 min (12 faces) on 16 vCPUs (Intel Xeon), summing to 24 min.", "r²SCAN relaxation in a fixed cell, 5 runs (6 k-points, cell with vacuum): from 38 s (64 atoms, 8 steps) to 76 s (96 atoms, 8 steps) on 16 vCPUs (Intel Xeon), summing to 4.6 min.", "r²SCAN single point, 7 runs (cell with vacuum): from 7 s (64 atoms, 6 k-points) to 83 s (96 atoms, 8 k-points) on 16 vCPUs, summing to 4.2 min.", "r²SCAN single point, 3 runs (32 atoms): from 30 s (24 k-points) to 43 s (40 k-points) on 4 vCPUs (Intel Xeon), summing to 1.9 min.", "r²SCAN single point with band energies, 2 runs (96 atoms, 8 k-points, cell with vacuum): 86 s (bands at 14 k-points) and 88 s (bands at 17 k-points) on 16 vCPUs (Intel Xeon).", "r²SCAN single point with band energies, 2 runs (32 atoms, 18 k-points, bands at 1 k-point): 18 to 19 s each on 4 vCPUs (Intel Xeon).", "HSE06 single point with band energies (32 atoms, 18 k-points, bands at 3 k-points): 35 s on 16 vCPUs (Intel Xeon).", "HSE06 single point, 2 runs (64 atoms, cell with vacuum): 39 s (4 k-points) and 71 s (2 k-points) on 16 vCPUs.", "Together these used 10 vCPU-hours.", "These runs were for 3 cuts of its faces together."]}}